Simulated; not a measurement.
{"formula": "CrCl3", "space_group": "C2/m", "property": "the gap and the moments in a hybrid functional", "method": {"name": "a hybrid functional, starting from the crystal as relaxed in r²SCAN+U+rVV10 (U = 1 eV on Cr)", "program": "dft", "settings": {"hybrid": "r2SCANh"}, "run_in": "r²SCANh", "as_run": ["The DFT code calculated the crystal as relaxed in r²SCAN+U+rVV10, with no atom moved and in its magnetic order, in r²SCANh, which has 10% exact exchange at every range, with the rest of exchange and correlation from r²SCAN."], "in_general": "Bands and any moments are made self-consistent in the hybrid from the ground state's magnetic order, with atoms held and without spin–orbit coupling. The less a crystal screens, the more exact exchange it needs. In our tests against 125 nonmagnetic solids' measured gaps, HSE06 was mostly nearer where PBE0 gave under 5 eV, which averaged 0.5 too wide. PBE0 was nearer above. Beyond 6.5 eV both fell short. The DFT code gives the levels and the moments, and our own scripts find the band edges among them.", "caveats": ["An early structure has it in P3₂12. This is the accepted one at room temperature, in C2/m."]}, "structure": {"cell": {"a": 5.976, "b": 10.345, "c": 6.086, "beta": 108.55}, "sites": [["Cr", "4g", 0, 0.1666, 0], ["Cl", "4i", 0.2211, 0, 0.2331], ["Cl", "8j", 0.251, 0.3236, 0.2307]], "relaxed_in": "r²SCAN+U+rVV10 (U = 1 eV on Cr)", "starting_structure": "a calculated one from the Materials Project"}, "values": {"band_gap_by_r²SCANh_in_eV": 3.5}, "notes_on_the_results": {"notes": ["The DFT code calculated the crystal as relaxed in r²SCAN+U+rVV10, with no atom moved and in its magnetic order, in r²SCANh, which has 10% exact exchange at every range, with the rest of exchange and correlation from r²SCAN.", "Band gap (r²SCANh): 3.50 eV, indirect, from the zone-boundary point k = (0, 1, 0) to a point near k = (0.14, 1, 0.36). Both edges belong to the majority spin. The least direct gap within one spin is 3.56 eV, at the zone-boundary point k = (0, 1, 0). r²SCAN+U+rVV10's own gap is 2.58 eV, and its least direct gap within one spin is 2.66 eV. Here k is in the reciprocal axes of the conventional cell.", "Moments in r²SCANh: Cr 2.74 (2.74 before) μB, with a net moment of 3.00 μB per formula unit."]}, "run_times": {"this_calculation": ["r²SCANh single point with band energies (8 atoms, 36 k-points, bands at 7 k-points, spin-polarised): 62 s on 16 vCPUs (AMD EPYC)."]}}